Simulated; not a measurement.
{"formula": "Sc8Ru2Zn", "space_group": "Imm2", "property": "Bader charges", "method": {"name": "r²SCAN, with Bader's analysis of the density", "program": "our DFT code", "known_error": "In our tests on over 100 crystals, our DFT code's and VASP's mean charges of an element differed by 0.01 e in the median, and by about 0.3 e at most, in perchlorates, where our DFT code's match a calculation with all the electrons."}, "notes": ["Sites are numbered by element in the order of the structure's list, and are given only where an element's atoms differ by 0.05 e or more.", "A Bader charge is not an oxidation state: in a salt it's usually smaller, and in an alloy it also counts how the atoms share the space.", "Our own script averages the atoms' charges, and gives any maximum of the density on a bond between two like atoms of a non-metal or metalloid to those atoms.", "Electrons between the atoms, as in an electride, count as an atom's unless the density has a maximum there."], "values": {"mean_charges_e": {"Sc": 1.25, "Ru": -3.66, "Zn": -2.69}, "charges_of_unlike_sites_e": {"Sc1": 1.19, "Sc2": 1.31, "Sc3": 1.34, "Sc4": 1.21, "Sc5": 1.21}, "mean_basin_volumes_Å3": {"Sc": 13.7, "Ru": 40.3, "Zn": 35.3}}, "structure": {"cell": {"a": 4.845, "b": 14.58, "c": 6.39}, "sites": [["Sc", "2a", 0, 0, 0], ["Sc", "2b", 0, 0.5, 0.2153], ["Sc", "4d", 0, 0.162, 0.6234], ["Sc", "4d", 0, 0.2095, 0.0902], ["Sc", "4d", 0, 0.3879, 0.7694], ["Ru", "4d", 0, 0.3289, 0.394], ["Zn", "2a", 0, 0, 0.4169]], "relaxed_in": "r²SCAN", "starting_structure": "a calculated one from the Alexandria database"}, "ground_state": {"method": "r²SCAN", "program": "our DFT code", "energy_above_hull_meV_per_atom": 22, "magnetic_order": "none"}, "run_times": {"this_property": ["Our DFT code, r²SCAN single point with Bader charges (11 atoms, 432 k-points): 21 s on 16 vCPUs (AMD EPYC)."]}}